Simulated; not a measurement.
{"series": "Exchange of hydroxide, oxide or water for C₂H₄O₂, to give Nb(V) with 1 × acetate, at a net charge of q", "what_changes": "the net charge q, by protons", "about": "These values are gathered from the members' own records, and the series may have further members that aren't given here. A pair of members is compared in the methods that have both. The methods disagree on it if two put it in opposite orders, each by more than any stated margin, and it's otherwise too close to tell if one is within that margin. Signs are counted likewise. A percentage is null where the mean size is within the margin. Agreement between methods doesn't show that they're right.", "quantities": [{"quantity": "log₁₀ K of exchange, with 12 outer waters", "methods_and_checks": ["Single points in def2-TZVPD and SMD water, with any CCSD(T) in a local approximation (DLPNO) and near its basis limit, on B3LYP-D4's structures and vibrations of the lowest forms that a learned potential proposed, at 25 °C. Any CCSD(T) has ωB97M-V's outer waters. All methods share their arrangements, which scatter by about 6 kJ/mol a solute, so small differences between members may be chance. We found too few measured constants of this sort to check it. As a rough guide, this is the check of our binding constants. Against 553 binding constants that were measured, or follow from measured constants, ωB97M-V's values with 12 outer waters were 2.5 powers of ten off on average (50% of their mean size), with a mean error of +1.8.", "The local approximation can err more for a metal's oxo ions than for other species. On seven such reactions it was within 0.04 eV of canonical CCSD(T) for four, and off by 1.0, 2.2 and 2.3 powers of ten for the rest, the last being for HMnO₄'s pKa with no outer waters, which it puts at −2.0 against the canonical −4.3 (about 50% off)."], "members": [{"member": "q = 0", "note": "[NbO(OH)₃(H₂O)₂] + C₂H₄O₂ ⇌ [NbO(C₂H₃O₂)(OH)₂(H₂O)₂] + H₂O.", "ωB97M-V": 3.0, "PBE0-D3(BJ)": 2.8, "r²SCAN-D4": 2.5, "CCSD(T)": 3.1}, {"member": "q = −1", "note": "[NbO(OH)₄(H₂O)]⁻ + C₂H₄O₂ ⇌ [NbO(C₂H₃O₂)(OH)₃(H₂O)]⁻ + H₂O.", "ωB97M-V": 4.5, "PBE0-D3(BJ)": 4.6, "r²SCAN-D4": 3.8, "CCSD(T)": 4.8}], "agreement": {"margin": 0.5, "all methods": {"on_each_member's_sign": {"agree": 2, "disagree": 0}, "on_each_pair's_order": {"agree": 1, "disagree": 0}}, "PBE0-D3(BJ) against ωB97M-V": {"on_each_member's_sign": {"agree": 2, "disagree": 0}, "on_each_pair's_order": {"agree": 1, "disagree": 0}, "mean_difference": -0.05, "mean_absolute_difference_as_percent_of_the_mean_size": 4.0, "mean_absolute_difference_in_changes_between_members_as_percent_of_their_mean_size": 20.0}, "r²SCAN-D4 against ωB97M-V": {"on_each_member's_sign": {"agree": 2, "disagree": 0}, "on_each_pair's_order": {"agree": 1, "disagree": 0}, "mean_difference": -0.6, "mean_absolute_difference_as_percent_of_the_mean_size": 16.0, "mean_absolute_difference_in_changes_between_members_as_percent_of_their_mean_size": 13.3}, "CCSD(T) against ωB97M-V": {"on_each_member's_sign": {"agree": 2, "disagree": 0}, "on_each_pair's_order": {"agree": 1, "disagree": 0}, "mean_difference": 0.2, "mean_absolute_difference_as_percent_of_the_mean_size": 5.3, "mean_absolute_difference_in_changes_between_members_as_percent_of_their_mean_size": 13.3}}}, {"quantity": "log₁₀ K of exchange, with no outer waters", "methods_and_checks": ["Single points in def2-TZVPD and SMD water, with any CCSD(T) in a local approximation (DLPNO) and near its basis limit, on B3LYP-D4's structures and vibrations of the lowest forms that a learned potential proposed, at 25 °C. Each species' form was chosen by ωB97M-V, allowing for outer waters, and so needn't be its lowest without them, or in another method. We found too few measured constants of this sort to check it. As a rough guide, this is the check of our binding constants. Against 553 binding constants that were measured, or follow from measured constants, ωB97M-V's values with no outer waters were 9.3 powers of ten off on average (185% of their mean size), with a mean error of +9.3.", "The local approximation can err more for a metal's oxo ions than for other species. On seven such reactions it was within 0.04 eV of canonical CCSD(T) for four, and off by 1.0, 2.2 and 2.3 powers of ten for the rest, the last being for HMnO₄'s pKa with no outer waters, which it puts at −2.0 against the canonical −4.3 (about 50% off)."], "members": [{"member": "q = 0", "note": "[NbO(OH)₃(H₂O)₂] + C₂H₄O₂ ⇌ [NbO(C₂H₃O₂)(OH)₂(H₂O)₂] + H₂O.", "ωB97M-V": 2.0, "PBE0-D3(BJ)": 2.8, "r²SCAN-D4": 2.7, "LC-ωPBE-D3(BJ)": 2.5, "CCSD(T)": 2.1}, {"member": "q = −1", "note": "[NbO(OH)₄(H₂O)]⁻ + C₂H₄O₂ ⇌ [NbO(C₂H₃O₂)(OH)₃(H₂O)]⁻ + H₂O.", "ωB97M-V": 5.1, "PBE0-D3(BJ)": 5.8, "r²SCAN-D4": 5.9, "LC-ωPBE-D3(BJ)": 5.4, "CCSD(T)": 5.4}], "agreement": {"margin": 0.5, "all methods": {"on_each_member's_sign": {"agree": 2, "disagree": 0}, "on_each_pair's_order": {"agree": 1, "disagree": 0}}, "PBE0-D3(BJ) against ωB97M-V": {"on_each_member's_sign": {"agree": 2, "disagree": 0}, "on_each_pair's_order": {"agree": 1, "disagree": 0}, "mean_difference": 0.75, "mean_absolute_difference_as_percent_of_the_mean_size": 21.1, "mean_absolute_difference_in_changes_between_members_as_percent_of_their_mean_size": 3.2}, "r²SCAN-D4 against ωB97M-V": {"on_each_member's_sign": {"agree": 2, "disagree": 0}, "on_each_pair's_order": {"agree": 1, "disagree": 0}, "mean_difference": 0.75, "mean_absolute_difference_as_percent_of_the_mean_size": 21.1, "mean_absolute_difference_in_changes_between_members_as_percent_of_their_mean_size": 3.2}, "LC-ωPBE-D3(BJ) against ωB97M-V": {"on_each_member's_sign": {"agree": 2, "disagree": 0}, "on_each_pair's_order": {"agree": 1, "disagree": 0}, "mean_difference": 0.4, "mean_absolute_difference_as_percent_of_the_mean_size": 11.3, "mean_absolute_difference_in_changes_between_members_as_percent_of_their_mean_size": 6.5}, "CCSD(T) against ωB97M-V": {"on_each_member's_sign": {"agree": 2, "disagree": 0}, "on_each_pair's_order": {"agree": 1, "disagree": 0}, "mean_difference": 0.2, "mean_absolute_difference_as_percent_of_the_mean_size": 5.6, "mean_absolute_difference_in_changes_between_members_as_percent_of_their_mean_size": 6.5}}}, {"quantity": "the product's shortest bond from the centre to that ligand, in Å", "methods_and_checks": ["B3LYP-D4 in C-PCM water, with no outer waters. Each species' form was chosen by ωB97M-V, allowing for outer waters, and so needn't be its lowest without them, or in another method."], "members": [{"member": "q = 0", "note": "In [NbO(C₂H₃O₂)(OH)₂(H₂O)₂].", "B3LYP-D4": 2.079}, {"member": "q = −1", "note": "In [NbO(C₂H₃O₂)(OH)₃(H₂O)]⁻.", "B3LYP-D4": 2.164}]}]}